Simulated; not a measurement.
{"formula": "LiScOSe", "space_group": "I-4m2", "property": "band gap", "method": {"name": "HSE06, without phonons or spin–orbit coupling, but for the values that name the coupling", "program": "dft", "known_error": "In our tests on 150 semiconductors to which it gave 1 to 4 eV, HSE06 missed the measured gap by 0.3 eV on average, and was up to about 1 eV too narrow in ionic ones."}, "notes": ["HSE06's band edges were sought on its k-mesh, at points where the ground state's bands lie at or near their edges, and where its own levels pointed to a narrower gap. So a place that symmetry doesn't fix is usually taken from those bands, and is only rough.", "Coordinates of k are in the reciprocal axes of the conventional cell."], "structure": {"cell": {"a": 3.728, "c": 18.855}, "sites": [["Li", "4e", 0, 0, 0.2021], ["Sc", "4f", 0, 0.5, 0.0507], ["O", "2a", 0, 0, 0], ["O", "2b", 0, 0, 0.5], ["Se", "4e", 0, 0, 0.3388]], "relaxed_in": "r²SCAN", "starting_structure": "a calculated one from the Open Quantum Materials Database"}, "values": {"band_gap_eV": 1.83, "gap_type": "indirect", "valence_top_at": "zone-boundary point k = (0.5, 0, 0.5)", "conduction_bottom_at": "zone-boundary point k = (0.5, 0.5, 0)", "least_direct_gap_eV": 2.65, "least_direct_gap_at": "near k = (0.51, 0, 0)", "band_gap_with_spin_orbit_eV": 1.83}, "ground_state": {"method": "r²SCAN", "program": "dft", "energy_above_hull_meV_per_atom": 89, "band_gap_eV": 1.31, "magnetic_order": "none"}, "notes_on_the_results": {"notes": ["Spin–orbit coupling doesn't change the gap in r²SCAN on this structure, and so is taken not to change HSE06's."]}, "run_times": {"this_property": ["HSE06 single point with band energies (8 atoms, 147 k-points, bands at 4 k-points): 26 s on 16 vCPUs (Intel Xeon).", "r²SCAN+SOC single point with band energies (8 atoms, 72 k-points, with a search for the band edges over many further k-points): 18 s on 16 vCPUs (Intel Xeon).", "Together these used 12 vCPU-minutes.", "Of these, the runs added for a study of the band edges with spin–orbit coupling (methods run: r²SCAN+SOC) used 4.8 vCPU-minutes.", "A calculation may also rest on runs that weren't added for it."]}}